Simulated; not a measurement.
{"formula": "Cu2ZnSiSe4", "space_group": "Pmn2_1", "property": "shifts of the vibrations at Γ with pressure", "method": {"name": "harmonic modes at Γ, from force constants by perturbation theory in r²SCAN, in cells with 2% less and more volume, with the shape and atoms relaxed", "program": "The DFT code, with our own scripts for the modes and their slopes", "known_error": "In our tests on 14 insulators without moments, half of 62 measured slopes, all under 10 cm⁻¹ per GPa, were met within 0.4, and nine in ten within 1.1."}, "notes": ["A Grüneisen parameter is −d ln ν/d ln V, and a slope is that times the frequency over the bulk modulus, both at zero pressure and 0 K.", "Under 50 cm⁻¹ neither a Grüneisen parameter nor a slope counts as a value, since a small error in the forces can change them much.", "In our tests, two codes' Grüneisen parameters differed by up to 0.15 for lines above 170 cm⁻¹, and mostly by up to 0.4 for those from 90 to 150, and none under 90 was compared. For a line near 90 cm⁻¹ that pressure softens fast, they were −5.9 and −4.4.", "Polar modes are taken at their transverse frequencies.", "The remaining notes are on the crystal's structure and ground state.", "r²SCAN puts Cu's and Ag's filled d levels too high, so such a compound's gap is typically 0.6 to 1.1 eV too narrow, and can close."], "values": {"highest_mode_slope_cm-1_per_GPa": 6.1, "highest_mode_gruneisen_parameter": 1.05, "least_gruneisen_parameter_of_modes_from_50_cm-1": -1.3, "modes": [{"frequency_cm-1": 48, "symmetry": "A2", "allowed_in": "Raman", "gruneisen_parameter": null, "slope_cm-1_per_GPa": null, "kinetic_energy_and_motion": "Cu 54%, Se 46%"}, {"frequency_cm-1": 58, "symmetry": "A2", "allowed_in": "Raman", "gruneisen_parameter": -1.3, "slope_cm-1_per_GPa": -1.1, "kinetic_energy_and_motion": "Se 51%, Zn 40%"}, {"frequency_cm-1": 58, "symmetry": "A1", "allowed_in": "Raman and infrared", "gruneisen_parameter": -0.7, "slope_cm-1_per_GPa": -0.6, "kinetic_energy_and_motion": "Se 45%, Cu 35%, Zn 19%"}, {"frequency_cm-1": 63, "symmetry": "B1", "allowed_in": "Raman and infrared", "gruneisen_parameter": -1.2, "slope_cm-1_per_GPa": -1.1, "kinetic_energy_and_motion": "Se 38%, Zn 31%, Cu 30%"}, {"frequency_cm-1": 71, "symmetry": "B1", "allowed_in": "Raman and infrared", "gruneisen_parameter": 0.6, "slope_cm-1_per_GPa": 0.6, "kinetic_energy_and_motion": "Cu 67%, Se 32%"}, {"frequency_cm-1": 71, "symmetry": "A2", "allowed_in": "Raman", "gruneisen_parameter": 0.5, "slope_cm-1_per_GPa": 0.5, "kinetic_energy_and_motion": "Cu 65%, Se 35%"}, {"frequency_cm-1": 73, "symmetry": "B2", "allowed_in": "Raman and infrared", "gruneisen_parameter": 0.0, "slope_cm-1_per_GPa": 0.0, "kinetic_energy_and_motion": "Se 38%, Zn 34%, Cu 27%"}, {"frequency_cm-1": 76, "symmetry": "A1", "allowed_in": "Raman and infrared", "gruneisen_parameter": -0.1, "slope_cm-1_per_GPa": -0.2, "kinetic_energy_and_motion": "Se 42%, Cu 30%, Zn 27%"}, {"frequency_cm-1": 88, "symmetry": "A2", "allowed_in": "Raman", "gruneisen_parameter": 0.8, "slope_cm-1_per_GPa": 1.1, "kinetic_energy_and_motion": "Cu 66%, Se 30%"}, {"frequency_cm-1": 89, "symmetry": "B2", "allowed_in": "Raman and infrared", "gruneisen_parameter": 0.3, "slope_cm-1_per_GPa": 0.4, "kinetic_energy_and_motion": "Se 52%, Cu 33%"}, {"frequency_cm-1": 98, "symmetry": "B2", "allowed_in": "Raman and infrared", "gruneisen_parameter": 0.3, "slope_cm-1_per_GPa": 0.4, "kinetic_energy_and_motion": "Se 38%, Zn 33%, Cu 26%"}, {"frequency_cm-1": 101, "symmetry": "A1", "allowed_in": "Raman and infrared", "gruneisen_parameter": 0.4, "slope_cm-1_per_GPa": 0.5, "kinetic_energy_and_motion": "Se 45%, Zn 26%, Cu 19%"}, {"frequency_cm-1": 102, "symmetry": "B1", "allowed_in": "Raman and infrared", "gruneisen_parameter": 0.8, "slope_cm-1_per_GPa": 1.2, "kinetic_energy_and_motion": "Cu 62%, Se 33%"}, {"frequency_cm-1": 107, "symmetry": "A1", "allowed_in": "Raman and infrared", "gruneisen_parameter": 0.7, "slope_cm-1_per_GPa": 1.0, "kinetic_energy_and_motion": "Cu 45%, Se 28%, Zn 20%"}, {"frequency_cm-1": 135, "symmetry": "B2", "allowed_in": "Raman and infrared", "gruneisen_parameter": 2.0, "slope_cm-1_per_GPa": 3.9, "kinetic_energy_and_motion": "Cu 74%, Se 18%; stretches Cu–Se"}, {"frequency_cm-1": 139, "symmetry": "A2", "allowed_in": "Raman", "gruneisen_parameter": 1.5, "slope_cm-1_per_GPa": 2.9, "kinetic_energy_and_motion": "Se 67%, Zn 19%"}, {"frequency_cm-1": 143, "symmetry": "B2", "allowed_in": "Raman and infrared", "gruneisen_parameter": 1.4, "slope_cm-1_per_GPa": 2.8, "kinetic_energy_and_motion": "Se 43%, Cu 28%, Zn 22%"}, {"frequency_cm-1": 155, "symmetry": "A1", "allowed_in": "Raman and infrared", "gruneisen_parameter": 2.6, "slope_cm-1_per_GPa": 5.8, "kinetic_energy_and_motion": "Cu 58%, Se 30%; stretches Cu–Se"}, {"frequency_cm-1": 156, "symmetry": "B1", "allowed_in": "Raman and infrared", "gruneisen_parameter": 2.1, "slope_cm-1_per_GPa": 4.6, "kinetic_energy_and_motion": "Cu 35%, Se 32%, Zn 29%; stretches Cu–Se"}, {"frequency_cm-1": 166, "symmetry": "A1", "allowed_in": "Raman and infrared", "gruneisen_parameter": 2.0, "slope_cm-1_per_GPa": 4.7, "kinetic_energy_and_motion": "Cu 46%, Se 40%; stretches Cu–Se"}, {"frequency_cm-1": 169, "symmetry": "B2", "allowed_in": "Raman and infrared", "gruneisen_parameter": 1.6, "slope_cm-1_per_GPa": 3.9, "kinetic_energy_and_motion": "Se 52%, Cu 32%; stretches Cu–Se"}, {"frequency_cm-1": 173, "symmetry": "B1", "allowed_in": "Raman and infrared", "gruneisen_parameter": 1.85, "slope_cm-1_per_GPa": 4.5, "kinetic_energy_and_motion": "Se 95%; stretches Cu–Se"}, {"frequency_cm-1": 177, "symmetry": "A1", "allowed_in": "Raman and infrared", "gruneisen_parameter": 1.64, "slope_cm-1_per_GPa": 4.1, "kinetic_energy_and_motion": "Se 87%"}, {"frequency_cm-1": 179, "symmetry": "A2", "allowed_in": "Raman", "gruneisen_parameter": 2.29, "slope_cm-1_per_GPa": 5.8, "kinetic_energy_and_motion": "Se 61%, Zn 30%"}, {"frequency_cm-1": 181, "symmetry": "B2", "allowed_in": "Raman and infrared", "gruneisen_parameter": 2.13, "slope_cm-1_per_GPa": 5.5, "kinetic_energy_and_motion": "Se 72%, Cu 28%; stretches Cu–Se"}, {"frequency_cm-1": 184, "symmetry": "A2", "allowed_in": "Raman", "gruneisen_parameter": 2.51, "slope_cm-1_per_GPa": 6.6, "kinetic_energy_and_motion": "Se 55%, Cu 38%; stretches Cu–Se"}, {"frequency_cm-1": 189, "symmetry": "B1", "allowed_in": "Raman and infrared", "gruneisen_parameter": 2.46, "slope_cm-1_per_GPa": 6.6, "kinetic_energy_and_motion": "Se 65%, Zn 19%, Cu 16%; stretches Cu–Se"}, {"frequency_cm-1": 193, "symmetry": "B1", "allowed_in": "Raman and infrared", "gruneisen_parameter": 2.08, "slope_cm-1_per_GPa": 5.7, "kinetic_energy_and_motion": "Se 63%, Cu 33%; stretches Cu–Se"}, {"frequency_cm-1": 197, "symmetry": "B2", "allowed_in": "Raman and infrared", "gruneisen_parameter": 1.86, "slope_cm-1_per_GPa": 5.2, "kinetic_energy_and_motion": "Se 81%, Cu 19%; stretches Cu–Se"}, {"frequency_cm-1": 198, "symmetry": "A2", "allowed_in": "Raman", "gruneisen_parameter": 2.31, "slope_cm-1_per_GPa": 6.5, "kinetic_energy_and_motion": "Se 68%, Cu 31%; stretches Cu–Se"}, {"frequency_cm-1": 199, "symmetry": "A1", "allowed_in": "Raman and infrared", "gruneisen_parameter": 2.1, "slope_cm-1_per_GPa": 5.9, "kinetic_energy_and_motion": "Se 66%, Cu 26%; stretches Cu–Se"}, {"frequency_cm-1": 209, "symmetry": "A1", "allowed_in": "Raman and infrared", "gruneisen_parameter": 1.73, "slope_cm-1_per_GPa": 5.1, "kinetic_energy_and_motion": "Se 75%, Zn 23%"}, {"frequency_cm-1": 210, "symmetry": "B2", "allowed_in": "Raman and infrared", "gruneisen_parameter": 1.92, "slope_cm-1_per_GPa": 5.7, "kinetic_energy_and_motion": "Se 66%, Zn 27%"}, {"frequency_cm-1": 212, "symmetry": "A2", "allowed_in": "Raman", "gruneisen_parameter": 2.02, "slope_cm-1_per_GPa": 6.1, "kinetic_energy_and_motion": "Se 70%, Cu 29%; stretches Cu–Se"}, {"frequency_cm-1": 215, "symmetry": "A1", "allowed_in": "Raman and infrared", "gruneisen_parameter": 1.41, "slope_cm-1_per_GPa": 4.3, "kinetic_energy_and_motion": "Se 90%"}, {"frequency_cm-1": 216, "symmetry": "B1", "allowed_in": "Raman and infrared", "gruneisen_parameter": 2.15, "slope_cm-1_per_GPa": 6.6, "kinetic_energy_and_motion": "Se 68%, Cu 32%; stretches Cu–Se"}, {"frequency_cm-1": 217, "symmetry": "B2", "allowed_in": "Raman and infrared", "gruneisen_parameter": 1.59, "slope_cm-1_per_GPa": 4.9, "kinetic_energy_and_motion": "Se 82%, Zn 16%"}, {"frequency_cm-1": 222, "symmetry": "A1", "allowed_in": "Raman and infrared", "gruneisen_parameter": 1.72, "slope_cm-1_per_GPa": 5.4, "kinetic_energy_and_motion": "Se 60%, Zn 35%"}, {"frequency_cm-1": 224, "symmetry": "B2", "allowed_in": "Raman and infrared", "gruneisen_parameter": 1.56, "slope_cm-1_per_GPa": 4.9, "kinetic_energy_and_motion": "Se 68%, Zn 31%"}, {"frequency_cm-1": 378, "symmetry": "B1", "allowed_in": "Raman and infrared", "gruneisen_parameter": 1.11, "slope_cm-1_per_GPa": 6.0, "kinetic_energy_and_motion": "Si 83%, Se 16%; stretches Si–Se"}, {"frequency_cm-1": 384, "symmetry": "A2", "allowed_in": "Raman", "gruneisen_parameter": 1.1, "slope_cm-1_per_GPa": 6.0, "kinetic_energy_and_motion": "Si 83%, Se 16%; stretches Si–Se"}, {"frequency_cm-1": 386, "symmetry": "A1", "allowed_in": "Raman and infrared", "gruneisen_parameter": 1.11, "slope_cm-1_per_GPa": 6.1, "kinetic_energy_and_motion": "Si 83%, Se 17%; stretches Si–Se"}, {"frequency_cm-1": 400, "symmetry": "A1", "allowed_in": "Raman and infrared", "gruneisen_parameter": 1.1, "slope_cm-1_per_GPa": 6.2, "kinetic_energy_and_motion": "Si 83%, Se 16%; stretches Si–Se"}, {"frequency_cm-1": 404, "symmetry": "B2", "allowed_in": "Raman and infrared", "gruneisen_parameter": 1.04, "slope_cm-1_per_GPa": 5.9, "kinetic_energy_and_motion": "Si 85%, Se 15%; stretches Si–Se"}, {"frequency_cm-1": 413, "symmetry": "B2", "allowed_in": "Raman and infrared", "gruneisen_parameter": 1.05, "slope_cm-1_per_GPa": 6.1, "kinetic_energy_and_motion": "Si 83%, Se 16%; stretches Si–Se"}], "bulk_modulus_GPa": 71, "percent_change_of_axes_for_1_percent_of_volume": {"a": 0.36, "b": 0.35, "c": 0.29}}, "structure": {"cell": {"a": 7.738, "b": 6.772, "c": 6.452}, "sites": [["Cu", "4b", 0.2478, 0.1732, 0], ["Zn", "2a", 0, 0.3484, 0.4898], ["Si", "2a", 0, 0.6687, 0.9899], ["Se", "2a", 0, 0.3493, 0.8726], ["Se", "2a", 0, 0.6813, 0.3471], ["Se", "4b", 0.2399, 0.8369, 0.8703]], "relaxed_in": "r²SCAN", "starting_structure": "a calculated one from the Materials Project"}, "ground_state": {"method": "r²SCAN", "program": "dft", "energy_above_hull_meV_per_atom": 4, "magnetic_order": "none"}, "notes_on_the_results": {"notes": ["A separate calculation of its harmonic spectrum, by frozen waves, found no imaginary mode at its own wavevectors."]}, "run_times": {"this_property": ["r²SCAN relaxation in a fixed cell, 6 runs (16 atoms, 120 k-points): from 24 s (2 steps) to 41 s (5 steps) on 16 vCPUs (AMD EPYC), summing to 3.3 min.", "r²SCAN DFPT Γ-point phonons with their ground state, 4 runs (16 atoms): from 77 s (72 k-points) to 3.5 min (256 k-points) on 16 vCPUs (AMD EPYC), summing to 11 min.", "Together these used 3.9 vCPU-hours."]}}